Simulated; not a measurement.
{"formula": "InAl3P4", "space_group": "P-43m", "property": "point defect", "of": {"defect": "Ni on In's site"}, "method": {"name": "HSE06 supercell at one k-point, with the atoms relaxed from where r²SCAN left them after a search in PBEsol, and corrected for its size, with r²SCAN's changes of energy in a larger supercell of 96 atoms", "program": "VASP 6.6.1, with our DFT code for the band gap and the permittivities, and pydefect 0.10.1 for the correction", "known_error": "Twelve levels of V to Ni in five semiconductors, none an oxide or halide, lay 0.2 eV too near the valence band on average and up to 0.75; those tests had no larger supercell and no relaxation in the hybrid."}, "notes": ["Where Ni has a partly filled d or f shell, its levels are less sure, since its starting structures and spins are r²SCAN's, and a hybrid too can misplace such a shell.", "Only the nearest neighbours are listed, so longer bonds may be left out.", "The remaining notes are on the crystal's structure and ground state.", "The gap in r²SCAN is typically 20 to 30% too narrow, by our tests."], "caution": "Some of these results are doubtful; see the notes after them.", "values": {"host_band_gap_eV": 2.41, "stable_charges": [0, -1, -2], "further_charges_may_be_stable": true, "transition_levels": [{"charges": "0/-1", "above_valence_band_eV": 0.73, "below_conduction_band_eV": 1.68}, {"charges": "-1/-2", "above_valence_band_eV": 2.07, "below_conduction_band_eV": 0.34}], "capture_of_a_carrier": {"charge_before": 0, "captures": "electron", "zero_phonon_line_eV": 1.68, "relaxation_energy_eV": 0.23, "mean_phonon_energy_meV": 40, "huang_rhys_factor": null, "classical_barrier_to_nonradiative_capture_eV": null, "emission_peak_if_radiative_eV": 1.45, "emission_width_at_300_K_eV": 0.28}}, "structure": {"cell": {"a": 5.58}, "sites": [["In", "1a", 0, 0, 0], ["Al", "3c", 0, 0.5, 0.5], ["P", "4e", 0.261, 0.261, 0.261]], "relaxed_in": "r²SCAN", "starting_structure": "an ordered model of a disordered alloy, made by putting other elements into a structure from the Materials Project or the Crystallography Open Database and relaxing it with the learned potential PET-OMat"}, "ground_state": {"method": "r²SCAN", "program": "our DFT code", "energy_above_hull_meV_per_atom": 12, "magnetic_order": "none"}, "notes_on_the_results": {"notes": ["Charges from +3 to −3 were calculated, in a supercell of 48 atoms whose images lie 9.7 Å apart. There, at one mean-value k-point, away from Γ, VASP relaxed 30 defect structures with PBEsol, and then, with r²SCAN, the best at each charge that the defect held. A relaxation stops, often at its first step in the second functional, once it is predicted to gain under 4 meV more in the first or 8 meV in the second, and that gain is counted. One that runs out of steps may have up to 50 meV left. The size correction (after Kumagai and Oba) uses a static permittivity of 10.2.", "VASP then relaxed the perfect cell and seven of the defect's structures in HSE06, on the same lattice. The perfect cell's atoms moved by up to 0.01 Å, which gained 0.00 eV, and the defect's structures were given the same moves beforehand. The valence-band top is the perfect cell's highest level, moved by r²SCAN's step from its k-point to the true top, and the gap of 2.4 eV is HSE06's by our DFT code.", "With r²SCAN, VASP also relaxed the states that are stable or nearly so in a larger supercell, of 96 atoms whose images lie 13.7 Å apart, and corrected them likewise. That changed their energies by −0.07 eV at 0, +0.01 eV at −1 and −0.10 eV at −2. HSE06 wasn't run in that cell, and its energies at those charges are given the same changes. A still larger cell might move a level by up to as much again, either way.", "Not every state passed its checks in the larger supercell: at a charge of +2, the spin lay on other atoms there, or was shared otherwise among them; at a charge of +1, a carrier that was held in the first cell didn't stay localised there. So that cell gives no settled energy at a charge of +2 or +1. Any figure for those charges is only rough, and takes its change from the nearest states that passed, as −0.07 eV at +2 and −0.07 eV at +1.", "As the Fermi level rises through the gap, the defect's charge goes from 0 to −1, then −2. (0/−1) lies 0.73 eV above the valence-band top and 1.68 eV below the conduction-band bottom. (−1/−2) lies 2.07 eV above the valence-band top and 0.34 eV below the conduction-band bottom. It isn't known whether the defect can turn positive.", "At a charge of −1, with two unpaired electrons and 88% of the atoms' spin on one Ni, it has 4 P at 2.34 to 2.37 Å, where In had 4 P at 2.52 Å. At a charge of −2, with one unpaired electron and 96% of the atoms' spin on one Ni, it has 4 P at 2.33 Å, where In had 4 P at 2.52 Å. At a charge of 0, with three unpaired electrons and 69% of the atoms' spin on one Ni, it has 4 P at 2.31 Å, where In had 4 P at 2.52 Å.", "The defect's own relaxation in HSE06 gained 0.02 eV at +3, 0.02 eV at +2, 0.03 eV at +1, 0.02 eV at 0, 0.07 eV at −1, 0.03 eV at −2 and 0.01 eV at −3.", "At a charge of 0 the defect can capture an electron from the conduction-band bottom, which frees 1.68 eV. The atoms then move, by 1.5 amu^½ Å in mass-weighted distance, and give 0.23 eV to phonons, so the emission peaks at 1.45 eV. Of that relaxation, 0.06 eV is the correction for the cell's size, mostly for the ions' polarisation beyond it. The motion and its forces are only those within the cell. By the forces that set off that motion, the phonons' mean energy is 40 meV. That makes the band 0.22 eV wide at half its height in the cold, and 0.28 eV at 300 K. The classical barrier to capture and the Huang–Rhys factor are too sensitive to the small forces that were left on the initial structure to be given. Any error in HSE06's gap passes into these energies. Stiff modes rule the phonons' mean energy, so a Huang–Rhys factor made from it would be a lower bound. This isn't the light of a transition within Ni's own d or f shells, which wasn't calculated. In our one test, HSE06 put the emission of C in GaN 0.6 eV too low.", "HSE06 often makes so wide a gap too narrow, by a few tenths of an eV or, in the widest, by over 2 eV, so levels may lie further from one edge or both than is given, and one just inside the true gap may be missed."]}, "run_times": {"this_property": ["Our DFT code, r²SCAN single point (8 atoms, 54 k-points): 6 s on 4 vCPUs (AMD EPYC).", "Our DFT code, HSE06 single point (8 atoms, 54 k-points): 10 s on 16 vCPUs (AMD EPYC).", "Our DFT code, r²SCAN single point with band energies (8 atoms, 108 k-points, bands at 4 k-points): 5 s on 4 vCPUs (AMD EPYC).", "Our DFT code, r²SCAN DFPT Γ-point phonons, permittivity and Born charges with their ground state (8 atoms, 5×5×5 k-mesh, 5×5×5 k-mesh for the density and further k-points of its own for the field's response): 13 s on 16 vCPUs (AMD EPYC).", "pydefect, finite-size charge corrections, 45 runs: 2 to 3 s each on 4 vCPUs, summing to 95 s.", "Its runs, timed or not, include those on the perfect crystal, and the semilocal search for the defect's structures."]}}